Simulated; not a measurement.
{"formula": "Au4BrCl3", "space_group": "Cmm2", "property": "effective masses", "method": {"name": "r²SCAN+rVV10 without spin–orbit coupling or phonons, as the bare bands' conductivity masses, averaged over each edge's carriers at 300 K", "program": "The DFT code and BoltzTraP2 26.3.1", "known_error": "In our tests against HSE06 with spin–orbit coupling, r²SCAN's mean masses were 8% off for the electrons of 12 semiconductors and 13% off for the holes of nine, which were mostly too light."}, "notes": ["The layers lie in the ab plane.", "A carrier's mass is the harmonic mean over directions.", "The distance to the next band is the least at one k-point, among the states within 0.1 eV of the edge.", "Spin–orbit coupling on its heavy atoms can change the masses markedly.", "Coordinates of k are in the reciprocal axes of the conventional cell.", "The remaining notes are on the crystal's structure and ground state.", "In our tests on compounds of Rh, Ir, Pd, Pt or Au with oxygen or a halogen, the gap in r²SCAN+rVV10 was typically 30 to 50% narrower than HSE06's, which may itself be too wide."], "caution": "Some of these results are doubtful; see the notes after them.", "values": {"electron_mass_mₑ": 1.1, "electron_masses_by_direction_mₑ": {"along b": 0.9, "along a": 0.9, "along c": 1.6}, "electron_mass_within_layers_mₑ": 0.9, "electron_density_of_states_mass_mₑ": 1.4, "effective_density_of_conduction_states_at_300_K_per_cm3": 4.1e+19, "conduction_bottom_at": "Γ", "distance_to_the_next_conduction_band_eV": 0.4, "hole_mass_mₑ": 0.8, "hole_masses_by_direction_mₑ": {"along b": 0.54, "along a": 0.56, "along c": 13}, "hole_mass_within_layers_mₑ": 0.55, "hole_density_of_states_mass_mₑ": 1.2, "effective_density_of_valence_states_at_300_K_per_cm3": 3.4e+19, "valence_top_at": "Γ", "distance_to_the_next_valence_band_eV": 0.07}, "structure": {"cell": {"a": 5.967, "b": 5.934, "c": 11.3}, "sites": [["Au", "4d", 0.2504, 0, 0], ["Au", "4e", 0, 0.2505, 0.5149], ["Br", "2a", 0, 0, 0.3419], ["Cl", "2a", 0, 0, 0.8414], ["Cl", "2b", 0, 0.5, 0.1594], ["Cl", "2b", 0, 0.5, 0.6765]], "relaxed_in": "r²SCAN+rVV10", "starting_structure": "a calculated one from the Open Quantum Materials Database"}, "ground_state": {"method": "r²SCAN+rVV10", "program": "dft", "energy_above_hull_meV_per_atom": 17, "magnetic_order": "none"}, "notes_on_the_results": {"notes": ["With spin–orbit coupling the conduction bottom is at a point near k = (0, 0, 0.17), so the electrons' masses may differ from these.", "With spin–orbit coupling the valence top is at a point near k = (0, 0.97, 0.49), so the holes' masses may differ from these."]}, "run_times": {"this_property": ["r²SCAN+rVV10 single point with band energies, 2 runs (8 atoms, 50 k-points): 17 s (bands at 1 k-point) and 32 s (bands at 62 k-points) on 4 vCPUs (Intel Xeon).", "r²SCAN+rVV10 single point with band energies, 5 runs (8 atoms, 50 k-points): from 13 s (bands at 245 k-points) to 32 s (bands at 320 k-points) on 16 vCPUs, summing to 98 s.", "BoltzTraP2, band interpolation and Boltzmann transport (8 atoms, 4 bands, 782 irreducible k-points): 21 s on 4 vCPUs (Intel Xeon).", "Together these used 31 vCPU-minutes."]}}